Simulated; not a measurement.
{"formula": "Ta6VPt", "space_group": "Pm-3", "property": "relaxed structure and formation energy", "method": {"name": "r²SCAN", "program": "dft", "known_error": "On magnetic metals in our tests, it missed measured formation enthalpies by 0.08 eV per atom and volumes by 2% on average. Its competing phases and elements may have used any of our builds. Put on one zero, their energies agreed within 0.13 meV per atom in nine of ten, but about one magnetic run in fifty ended in another state."}, "notes": ["A learned potential took the relaxation's first steps, and DFT finished it. No distortion of lower symmetry was looked for, except any that an order of spins or orbitals brings, so the crystal may be unstable against one.", "The values with spin–orbit coupling rest on a further run, with no atom moved and the spins started along c. All the others leave it out.", "The hull is built from a list of measured and predicted phases of these elements, in the same method. Most of those were relaxed by a learned potential and then loosely by DFT, which in a few left the potential's cell as it was.", "In our tests the cohesive energies of 22 transition metals missed by 0.4 eV per atom on average, and a compound carries its elements' errors in proportion.", "The states at the Fermi level are averaged over about 0.1 eV.", "The formation energy is relative to bcc Ta, bcc V and fcc Pt.", "Our list of phases has no other structure of this formula, so none was compared.", "r²SCAN can give a metal moments that are too large, or that the real one lacks, and can choose the wrong order."], "caution": "Some of these results are doubtful; see the notes after them.", "values": {"formation_energy_eV_per_atom": -0.265, "energy_above_hull_meV_per_atom": 16, "cohesive_energy_eV_per_atom": 7.53, "band_gap_eV": 0.0, "states_at_fermi_level_per_eV_per_atom": 0.82, "unenhanced_sommerfeld_coefficient_mJ_per_K2_per_mol_of_atoms": 1.93, "density_g_per_cm3": 16.06, "volume_Å3_per_atom": 17.21, "magnetic_order": "antiferromagnetic", "kind_of_order_is_decided_in_this_method": false, "net_moment_μB_per_formula_unit": 0.0, "formation_energy_with_spin_orbit_eV_per_atom": -0.272, "band_gap_with_spin_orbit_eV": 0.0, "states_at_fermi_level_with_spin_orbit_per_eV_per_atom": 0.82, "dimensions_of_bonding": 3, "is_polar": false, "nearest_neighbours_Å": {"Ta–Ta": 2.57, "Ta–V": 2.88, "Ta–Pt": 2.89}, "neighbours": {"Ta": "10 Ta (1 at 2.57, 1 at 2.60 and 8 at 3.16 Å), 2 V at 2.88 Å and 2 Pt at 2.89 Å", "V": "12 Ta at 2.88 Å [icosahedron]", "Pt": "12 Ta at 2.89 Å [icosahedron]"}, "lowest_mixture_of_other_formulas": [{"formula": "Ta13Pt3", "space_group": "Pmmm", "share_of_atoms": 0.667, "formation_energy_eV_per_atom": -0.381, "structure_is_from": "our own calculations"}, {"formula": "TaV2", "space_group": "P6_3/mmc", "share_of_atoms": 0.188, "formation_energy_eV_per_atom": -0.136, "structure_is_by_analogy": true}, {"formula": "Ta", "space_group": "P-42_1m", "share_of_atoms": 0.146, "formation_energy_eV_per_atom": -0.01, "lies_below_the_elements_reference": true, "structure_is_from": "the Materials Project"}], "energy_above_that_mixture_meV_per_atom": 16}, "structure": {"cell": {"a": 5.163}, "sites": [["Ta", "6f", 0.2486, 0, 0.5], ["V", "1a", 0, 0, 0], ["Pt", "1b", 0.5, 0.5, 0.5]], "relaxed_in": "r²SCAN", "before_relaxation": {"source": "a calculated one from the Alexandria database", "space_group": "Pm-3", "cell": {"a": 5.188}, "sites": [["Ta", "6f", 0.2485, 0, 0.5], ["V", "1a", 0, 0, 0], ["Pt", "1b", 0.5, 0.5, 0.5]]}}, "notes_on_the_results": {"notes": ["The TaV₂ in the mixture lies 15 meV per atom below a measured form, which is in space group Fd-3m (COD 1527465).", "The magnetic order is undecided, since the lowest states are too close to rank with confidence."]}, "run_times": {"relaxation_and_ground_state": ["The learned potential PET-OMat, first guess at the structure, which DFT may not use (8 atoms): 8 s on 4 vCPUs (AMD EPYC).", "r²SCAN single point, 6 runs (8 atoms): from 6 s (250 k-points, light settings) to 26 s (864 k-points, spin-polarised) on 4 vCPUs (AMD EPYC), summing to 81 s.", "r²SCAN single point, 3 runs (16 atoms, spin-polarised): from 17 s (128 k-points, light settings) to 51 s (432 k-points) on 16 vCPUs (AMD EPYC), summing to 86 s.", "r²SCAN relaxation (8 atoms, 250 k-points, spin-polarised, 4 steps): 11 s on 16 vCPUs (AMD EPYC).", "r²SCAN single point (16 atoms, 5×5×5 k-mesh, spin-polarised, light settings): 39 s on 4 vCPUs (AMD EPYC).", "r²SCAN single point (32 atoms, 64 k-points, spin-polarised, light settings): 2.0 min on 16 vCPUs (AMD EPYC).", "r²SCAN single point with band energies (16 atoms, 432 k-points, bands at 170 k-points, spin-polarised): 51 s on 16 vCPUs (AMD EPYC).", "r²SCAN single point with density of states (16 atoms, 64 k-points, 512-point k-mesh for the density of states, spin-polarised): 28 s on 16 vCPUs (AMD EPYC).", "r²SCAN+SOC single point with density of states (16 atoms, 64 k-points, 512-point k-mesh for the density of states): 86 s on 16 vCPUs (AMD EPYC).", "Together these used 1.8 vCPU-hours."]}}